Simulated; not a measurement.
{"material": "amorphous Ge₄₇Te₁₉S₁₈Se₁₆", "family": "selector and phase-change alloys", "design": {"base": "Ge", "second": "Te", "second_percent": 19, "third": "Se", "third_percent": 16, "fourth": "S", "fourth_percent": 18}, "nominal_atomic_percent": {"Ge": 47.0, "S": 18.0, "Se": 16.0, "Te": 19.0}, "method": "One cell of this glass, which learned potentials quenched from the melt and DFT then relaxed. One cell's values scatter about the glass's. The melts were cooled under a load, which was chosen to bring six trial glasses near their measured densities. So fast a quench leaves more disorder than a real glass has, and the composition may really crystallise or unmix. VASP then calculated the cells in r²SCAN+rVV10 at one k-point, without spin. A cell counts as relaxed if no force is over 0.15 eV/Å. A learned potential proposes how the ions follow a strain or a field, and directions in which it slides are pinned. That can leave one cell's modulus a fifth too high. The moduli are Voigt's averages, an upper bound. Neighbours are counted within 0.4 Å of the sum of their covalent radii but not across four-membered rings, and their means are over the atoms. The mean bond length averages each kind of bond's median. The formation energy is from the elements' crystals and molecules, whose runs had their own cutoff and k-meshes, with no correction. The electrons' responses are plain r²SCAN's. The spectrum is of independent electrons on a finer mesh, with the empty bands raised by HSE06's shift. Tauc's line is fitted where α is 100,000 to 400,000 per cm. The index is at 1550 nm, from that spectrum alone. The index leaves out the defects' absorption, below the Tauc gap or under 0.25 eV in r²SCAN. A nearly gapless cell's index can be a fifth from the others'.", "check_against_measurements": {"summary": "Against measurements on chalcogenide films and glasses, this method's mean error, and its root-mean-square error in a change, were: density 3% low and 4% (32 cases, and 1 with no value); Young's modulus 14% low and 20% (32 cases); index 7% high and 11% (18 cases); dielectric constant κ 4% high and 24% (8 cases, and 2 with no value); Tauc gap 22% low and 29% (27 cases). Over amorphous materials of all sorts, they were 1% high and 2% for 50 bond lengths, and 1% high and 13% for 53 coordination numbers. Between like materials the Tauc gap did no better than predicting no change. There were too few cases to judge dielectric constant κ. No formation energy or thermal conductivity was compared.", "properties": {"density": {"bar": "met", "least_change_taken_as_resolved": "10%"}, "Young's modulus": {"bar": "missed, with an error in a change of 20%, against a bar of 13% and 44% for predicting no change", "least_change_taken_as_resolved": "22%"}, "refractive index": {"bar": "missed, with an error in a change of 11%, against a bar of 3.5% and 22% for predicting no change", "least_change_taken_as_resolved": "13%"}, "mean bond length": {"bar": "missed, with an error in a change of 2.7% among films, against a bar of 2% and 22% for predicting no change", "least_change_taken_as_resolved": "4%"}, "mean coordination number": {"bar": "missed, with an error in a change of 13% (15% among films), against a bar of 10% and 69% for predicting no change", "least_change_taken_as_resolved": "17%"}}, "failed": {"Tauc gap, between like materials": "an error in a change of 29%, against a bar of 9% and 24% for predicting no change"}}, "atoms_in_the_cell": {"Ge": 47, "S": 18, "Se": 16, "Te": 19}, "density_g_per_cm3": 4.668, "youngs_modulus_gpa": 31.135, "mean_coordination": 2.96, "mean_bond_length_angstrom": 2.501, "formation_energy_ev_per_atom": -0.083, "bulk_modulus_gpa": 23.381, "shear_modulus_gpa": 12.181, "failures": [], "structure_from_the_learned_potential": {"cubic_cell_side_angstrom": 14.038, "positions_angstrom": {"Ge": [[6.077, 13.309, 1.075], [8.919, 12.492, 6.588], [5.431, 2.977, 13.324], [13.817, 4.717, 6.461], [4.333, 6.088, 1.654], [0.068, 11.748, 7.477], [4.092, 5.881, 5.806], [9.004, 13.916, 10.051], [12.321, 6.557, 5.975], [13.243, 6.488, 9.614], [3.759, 11.207, 12.726], [13.699, 6.227, 1.308], [2.66, 0.573, 12.667], [11.78, 2.968, 4.65], [12.559, 1.008, 3.097], [13.808, 13.032, 4.13], [9.128, 0.899, 7.027], [13.393, 9.78, 13.128], [3.456, 9.624, 8.968], [12.536, 9.704, 7.597], [1.844, 0.536, 1.015], [8.82, 8.885, 2.249], [5.405, 8.239, 11.452], [1.374, 5.576, 3.198], [10.405, 3.162, 12.666], [10.779, 8.219, 0.634], [9.656, 12.266, 2.974], [12.421, 14.005, 9.361], [6.694, 1.82, 11.313], [4.72, 0.157, 9.086], [2.36, 14.034, 10.183], [7.378, 9.412, 7.868], [1.349, 8.719, 11.851], [6.869, 3.466, 8.413], [3.71, 2.265, 8.06], [2.085, 12.452, 6.13], [4.366, 9.687, 1.776], [5.239, 6.63, 8.202], [7.091, 3.372, 4.984], [10.655, 10.769, 6.171], [13.007, 5.437, 11.889], [10.292, 11.799, 12.496], [2.966, 11.461, 2.811], [11.378, 5.926, 13.761], [5.536, 6.52, 3.788], [7.967, 5.601, 0.63], [3.431, 1.258, 2.926]], "S": [[10.77, 12.379, 10.126], [10.32, 1.479, 8.833], [4.483, 13.133, 2.968], [8.934, 11.048, 1.241], [11.231, 11.057, 3.993], [1.608, 0.243, 4.897], [4.815, 3.866, 9.26], [7.89, 7.905, 0.319], [7.995, 3.457, 10.288], [2.955, 4.393, 2.046], [2.297, 10.64, 4.742], [5.522, 10.498, 0.072], [6.922, 1.434, 7.379], [0.075, 8.523, 9.909], [3.715, 7.39, 9.932], [12.574, 13.354, 7.113], [2.276, 6.864, 4.814], [12.381, 3.038, 6.823]], "Se": [[10.905, 3.834, 0.868], [5.538, 5.44, 13.649], [0.995, 12.357, 1.744], [3.123, 2.909, 12.682], [10.589, 0.203, 1.947], [5.075, 10.654, 10.654], [4.84, 13.54, 12.888], [13.342, 8.62, 5.545], [7.616, 5.503, 3.45], [0.993, 5.362, 8.382], [2.962, 7.949, 1.024], [7.555, 11.748, 8.396], [5.144, 8.994, 7.117], [0.638, 3.678, 4.501], [9.505, 1.977, 4.947], [7.649, 4.974, 6.827]], "Te": [[1.281, 2.08, 9.063], [0.684, 12.015, 10.051], [12.683, 2.913, 11.374], [8.988, 0.954, 12.698], [7.652, 7.835, 9.89], [11.023, 6.714, 8.246], [7.528, 12.649, 4.422], [8.923, 8.716, 5.915], [11.007, 9.065, 12.121], [11.167, 5.507, 3.907], [12.741, 12.286, 13.457], [1.235, 6.157, 12.952], [4.02, 3.22, 5.556], [4.449, 12.469, 7.12], [5.91, 2.033, 1.71], [9.412, 5.492, 11.974], [6.056, 9.106, 3.64], [13.792, 2.088, 1.058], [13.346, 8.875, 1.626]]}}, "structure_relaxed_by_dft": {"cubic_cell_side_angstrom": 13.979, "positions_angstrom": {"Ge": [[6.09, 13.247, 1.098], [8.891, 12.474, 6.472], [5.368, 2.951, 13.255], [13.808, 4.706, 6.428], [4.337, 6.09, 1.644], [0.056, 11.723, 7.388], [4.064, 5.944, 5.866], [8.945, 13.766, 9.957], [12.32, 6.573, 5.972], [13.24, 6.391, 9.59], [3.657, 11.276, 12.69], [13.63, 6.167, 1.356], [2.626, 0.588, 12.665], [11.805, 2.984, 4.599], [12.474, 0.987, 3.069], [13.753, 12.991, 4.128], [9.085, 0.922, 6.946], [13.423, 9.688, 13.072], [3.345, 9.665, 8.852], [12.433, 9.725, 7.646], [1.826, 0.557, 1.07], [8.669, 8.819, 2.208], [5.259, 8.326, 11.392], [1.396, 5.488, 3.16], [10.306, 3.014, 12.708], [10.747, 8.138, 0.702], [9.631, 12.217, 2.866], [12.353, 13.94, 9.338], [6.603, 1.846, 11.18], [4.676, 0.181, 9.156], [2.322, 13.95, 10.224], [7.381, 9.345, 7.787], [1.47, 8.594, 11.808], [6.862, 3.496, 8.367], [3.7, 2.324, 8.18], [2.093, 12.45, 6.103], [4.325, 9.651, 1.749], [5.232, 6.679, 8.224], [7.025, 3.356, 4.995], [10.662, 10.783, 6.1], [12.922, 5.344, 11.861], [10.243, 11.557, 12.305], [2.928, 11.403, 2.781], [11.347, 5.77, 13.863], [5.525, 6.505, 3.797], [7.94, 5.632, 0.581], [3.417, 1.248, 2.957]], "S": [[10.728, 12.231, 9.975], [10.303, 1.418, 8.774], [4.461, 13.061, 2.966], [8.878, 10.946, 1.172], [11.248, 11.091, 3.916], [1.647, 0.293, 4.83], [4.896, 3.84, 9.43], [7.812, 7.931, 0.216], [8.105, 3.304, 10.17], [2.996, 4.347, 2.024], [2.382, 10.603, 4.771], [5.451, 10.512, 0.047], [6.855, 1.488, 7.269], [0.075, 8.448, 9.936], [3.631, 7.404, 9.848], [12.575, 13.423, 7.081], [2.224, 6.841, 4.748], [12.319, 3.059, 6.795]], "Se": [[10.713, 3.684, 1.007], [5.527, 5.433, 13.553], [0.922, 12.313, 1.761], [3.074, 2.944, 12.572], [10.541, 0.207, 1.824], [4.936, 10.735, 10.569], [4.856, 13.564, 12.84], [13.338, 8.643, 5.612], [7.575, 5.397, 3.37], [1.104, 5.355, 8.317], [2.91, 7.926, 0.988], [7.533, 11.688, 8.286], [5.121, 8.954, 7.051], [0.648, 3.6, 4.455], [9.449, 2.029, 4.872], [7.615, 5.019, 6.772]], "Te": [[1.24, 2.037, 9.086], [0.724, 11.915, 9.992], [12.61, 2.803, 11.378], [8.814, 0.856, 12.653], [7.622, 7.975, 9.985], [11.004, 6.537, 8.235], [7.493, 12.62, 4.288], [8.939, 8.686, 5.811], [11.044, 8.856, 12.069], [11.197, 5.543, 3.842], [12.626, 12.179, 13.388], [1.229, 6.079, 12.937], [3.955, 3.268, 5.714], [4.467, 12.491, 7.094], [5.985, 2.029, 1.668], [9.305, 5.381, 12.034], [6.081, 9.122, 3.616], [13.716, 2.117, 1.052], [13.297, 8.807, 1.679]]}}, "run_times": ["melt and quench on a learned NEP in LAMMPS, and an anneal on PET-MAD-S 1.6, 6 runs (100 atoms): 788 to 903 s each on 4 vCPUs (AMD EPYC, Intel Xeon).", "r²SCAN+rVV10 relaxation in VASP, 6 runs (100 atoms): 446 to 1,576 s each on 16 vCPUs (AMD EPYC, Intel Xeon).", "r²SCAN response to a field in VASP, 4 runs (100 atoms): 1,333 to 2,903 s each on 16 vCPUs (AMD EPYC, Intel Xeon).", "r²SCAN+rVV10 force constants in VASP, 4 runs (100 atoms): 465 to 652 s each on 16 vCPUs (AMD EPYC, Intel Xeon).", "r²SCAN+rVV10 elastic constants in VASP, 6 runs (100 atoms): 697 to 1,370 s each on 16 vCPUs (AMD EPYC, Intel Xeon).", "HSE06 levels in VASP, 4 runs (100 atoms): 116 to 204 s each on 16 vCPUs (AMD EPYC, Intel Xeon).", "r²SCAN optical spectrum in VASP, 4 runs (100 atoms): 331 to 640 s each on 16 vCPUs (AMD EPYC, Intel Xeon)."]}